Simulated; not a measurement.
{"subject": "Diffusion of one Al adatom on bare cubic TaN(100), distorted", "series": ["Adatoms on bare cubic TaN(100), distorted, in which the adatom changes", "Al adatoms on bare faces of compounds and semiconductors, in which the substrate changes"], "substrate": "The cell has Ta₄₈N₄₈ and one adatom, in 12.41 × 12.41 Å at 90°, and is 20.4 Å high. The slab was cut from the bulk crystal, with 3 atomic layers. The lowest is held at the bulk's places. The best arrangements from annealing with the learned potential PET-MAD-S were at most 0.01 eV lower in DFT. Its lattice constants are r²SCAN+rVV10's. Real cubic TaN has vacancies. This perfect, thin slab distorts, which in r²SCAN+rVV10 lifts one top N in four and lowers the energy by about 0.17 eV for each top Ta. That pattern is this cell's, not a measured one, and another functional or an adsorbate can change it. The clean slab was relaxed in each semilocal method, also from one random shake, which found nothing lower by over 0.02 eV.", "method": {"rev-vdW-DF2": "Plane-wave PAW in the DFT code, with a cutoff of 510 eV (the middle of a smooth one), 3 × 3 k-points centred on Γ, Gaussian smearing of 0.15 eV extrapolated to zero, and a dipole correction. Sites and saddles were run without spin, unless a test of each found a lower magnetic state. Each site and saddle is converged to 0.03 eV/Å on DFT's own forces, and each saddle's DFT curvature along its path is negative or nearly zero, unless a doubt says otherwise. Forces had an SCF tolerance of 1e-6 eV an atom, which is looser than the default. Each energy had the default, and the program's search for lower electronic states. In a magnetic slab that search keeps the order of the slab's moments.", "r²SCAN+rVV10": "Converged in the same way in the same cell, with a cutoff of 510 eV. Its points began at rev-vdW-DF2's, and it had no search of its own for other sites or paths.", "RPBE": "Converged in the same way in the same cell, with a cutoff of 510 eV. Its points began at rev-vdW-DF2's, and it had no search of its own for other sites or paths.", "search": "The learned potential PET-MAD-S v1.6.0 and then PET-OMAD-S v1.0.0, corrected to this case's 84 rev-vdW-DF2 points, proposed the structures. From 21 unlike places it found 6 sites and traced 10 paths between sites. Exchange with the surface's atoms isn't covered. Every energy here is DFT's, but which sites a saddle joins, and the stability of each point in other directions, rest on that corrected potential.", "left_out": "The energies have no zero-point or thermal part, and no spin–orbit coupling. The cell is neutral, and the surface has no defects but those named."}, "known_errors": ["Against 87 measured barriers on flat faces, mostly of metals, r²SCAN+rVV10's median error is 26% (0.08 eV), more often too high than too low, which misses our mark of 20%. Between cases that share an adatom or a substrate and differ by over 0.1 eV, it has the right order in 169 of 186 pairs, with a mean error of 47% of the mean difference. The measurements have errors too, and those of different laboratories sometimes differ severalfold. Only 9 of them aren't on metals (Ge(001), Si(001), TiO2(110), graphene), and there the median error is 31% (0.09 eV), or 26% in PBEsol.", "Against 26 measured adsorption energies of metal atoms, nearly all on metals, r²SCAN+rVV10's median error is 26% (0.53 eV; always guessing the measured median gives 15%), and it binds too strongly in 21. That misses our mark of 10%.", "A harder search from other starts, begun on another potential, was made for 19 random cases of this sort (4 slower ones, on the less symmetric faces above all, had not ended, and may do worse). It changed 1 of 18 barriers by over 0.03 eV (+0.12 eV), and 3 more had a value in only one of the searches. Rearranged structures are only met by chance, and it met one over 0.1 eV below the usual search's lowest in 4 of those cases. In one its lowest site was 0.1 eV (3%) lower.", "Thicker or wider slabs of this sort weren't tried with an adatom."], "meanings": "An adsorption energy is from the clean slab and the free atom, and is negative where the atom binds. A barrier for hopping is the highest saddle on the lowest route that was found from the adatom's lowest site to a copy of it, less that site's energy. A structure counts as rearranged, and not as a site, if an atom of the slab has left its place, or if the adatom lies over 2 Å below where it would touch the slab from above (by covalent radii).", "doubts": ["Some of these results are doubtful; see the notes after them."], "energies_eV": {"barrier for hopping, in the easiest direction": {"rev-vdW-DF2": 0.64, "r²SCAN+rVV10": 0.818, "RPBE": 0.702}, "barrier for hopping, in any other direction": {"rev-vdW-DF2": 0.659, "r²SCAN+rVV10": 0.818, "RPBE": 0.726}, "adsorption energy": {"rev-vdW-DF2": -3.084, "r²SCAN+rVV10": -3.381, "RPBE": -2.624}}, "agreement_between_methods": ["The barrier for hopping spans 0.178 eV among these 3 methods, or 25% of their mean size.", "The adsorption energy spans 0.757 eV among these 3 methods, or 25% of their mean size.", "They agree on the sign of each energy that more than one of them gives."], "rates_per_second": {"about": "At 25, 100, 250 and 400 °C, for crossing one copy of that saddle from the site that its barrier counts from, by transition-state theory with no tunnelling or recrossing. Every method takes rev-vdW-DF2's prefactors, which treat the adatom alone, on a held slab, as a quantum harmonic oscillator. The prefactors haven't been checked against measurements, and an error of 0.1 eV in a barrier changes a rate 49-fold at 25 °C and 5.6-fold at 400 °C.", "hopping, in the easiest direction": {"prefactor": "3.9e12, 3.8e12, 3.8e12, 3.8e12 (from vibrations of 4.4, 4.5 and 9.0 THz at the site, and 6.7 and 7.0 THz across the saddle)", "rev-vdW-DF2": "5.9e1, 8.7e3, 2.6e6, 6.1e7", "r²SCAN+rVV10": "5.8e-2, 3.4e1, 5.0e4, 2.8e6", "RPBE": "5.3e0, 1.3e3, 6.6e5, 2.1e7", "fastest_over_slowest": "1.0e3, 2.5e2, 52, 22"}, "hopping, in any other direction": {"prefactor": "4.0e12, 4.0e12, 3.9e12, 3.9e12 (from vibrations of 4.4, 4.5 and 9.0 THz at the site, and 6.7 and 6.8 THz across the saddle)", "rev-vdW-DF2": "2.9e1, 5.0e3, 1.8e6, 4.6e7", "r²SCAN+rVV10": "6.0e-2, 3.6e1, 5.2e4, 2.9e6", "RPBE": "2.1e0, 6.2e2, 4.0e5, 1.4e7", "fastest_over_slowest": "4.9e2, 1.4e2, 34, 16"}}, "routes_in_rev-vdW-DF2": {"barrier for hopping, in the easiest direction": "On the corrected potential the route has 6 moves, of 3.2, 3.0, 3.1, 3.1, 3.0 and 3.2 Å, and advances by (0.0, 6.2) Å.", "barrier for hopping, in any other direction": "On the corrected potential the route has 6 moves, of 3.1, 3.2, 3.0, 3.1, 3.0 and 3.2 Å, and advances by (12.4, 6.2) Å."}, "sites_and_saddles_in_rev-vdW-DF2": {"lowest site": {"nearest_neighbours_A": "1 N at 1.99, 2 Ta at 2.96, 2 Ta at 2.98", "height_over_the_clean_slab's_outermost_atom_A": 1.47, "most_displaced_atom_of_the_slab": "N, by 0.23 Å", "adatom's_Bader_charge_e": 0.43, "adatom's_Hirshfeld_moment_muB": 0.0, "change_in_the_work_function_eV": 0.22, "atoms_around_the_adatom_A": "Al 0.00 0.00 0.00; N -0.01 0.00 -1.99; Ta -1.72 -1.50 -1.89; Ta -1.72 1.50 -1.89; Ta 1.59 1.66 -1.89; Ta 1.59 -1.67 -1.89; N 3.06 0.00 -1.70; N -0.07 3.13 -1.83; N -0.07 -3.13 -1.83; N -3.27 0.00 -1.59; Ta -0.21 0.00 -4.09"}, "saddle of the hop in the easiest direction": {"energy_over_the_lowest_site_eV": 0.64, "nearest_neighbours_A": "1 N at 2.34, 1 N at 2.59, 2 Ta at 2.71", "height_over_the_clean_slab's_outermost_atom_A": 1.66, "most_displaced_atom_of_the_slab": "Ta, by 0.17 Å", "adatom's_Bader_charge_e": 0.5, "adatom's_Hirshfeld_moment_muB": 0.0, "change_in_the_work_function_eV": 0.07, "adatom's_rough_share_of_the_motion_along_the_path": 0.97, "atoms_around_the_adatom_A": "Al 0.00 0.00 0.00; N -1.44 0.00 -1.85; N 1.63 0.00 -2.01; Ta 0.04 1.71 -2.10; Ta 0.04 -1.71 -2.10; N -1.46 3.15 -1.65; N -1.46 -3.16 -1.65; Ta -2.92 1.63 -2.15; Ta -2.92 -1.63 -2.15; N 1.69 3.13 -1.97; N 1.69 -3.13 -1.97"}, "saddle of the hop in another direction": {"energy_over_the_lowest_site_eV": 0.659, "nearest_neighbours_A": "1 N at 2.49, 1 N at 2.50, 2 Ta at 2.72", "height_over_the_clean_slab's_outermost_atom_A": 1.64, "most_displaced_atom_of_the_slab": "Ta, by 0.11 Å", "adatom's_Bader_charge_e": 0.47, "adatom's_Hirshfeld_moment_muB": 0.0, "change_in_the_work_function_eV": 0.07, "adatom's_rough_share_of_the_motion_along_the_path": 0.96, "atoms_around_the_adatom_A": "Al 0.00 0.00 0.00; N 0.01 -1.53 -1.97; N -0.01 1.54 -1.97; Ta 1.73 0.00 -2.09; Ta -1.73 0.01 -2.09; N -3.10 -1.58 -1.73; N 3.10 1.59 -1.73; N 3.17 -1.57 -1.80; N -3.17 1.58 -1.79; Ta 1.63 -3.12 -2.13; Ta -1.60 -3.13 -2.14; Ta -1.63 3.13 -2.13; Ta 1.60 3.14 -2.14"}, "other site 1": {"energy_over_the_lowest_site_eV": 0.279, "nearest_neighbours_A": "1 N at 1.99, 2 Ta at 2.98, 2 Ta at 2.99", "height_over_the_clean_slab's_outermost_atom_A": 1.54, "most_displaced_atom_of_the_slab": "N, by 0.32 Å", "adatom's_Bader_charge_e": 0.42, "adatom's_Hirshfeld_moment_muB": 0.0, "change_in_the_work_function_eV": 0.23, "atoms_around_the_adatom_A": "Al 0.00 0.00 0.00; N 0.01 0.00 -1.99; Ta -1.54 -1.61 -1.98; Ta -1.54 1.61 -1.98; Ta 1.49 -1.68 -1.97; Ta 1.49 1.68 -1.97; N -0.05 -3.15 -1.62; N -0.05 3.15 -1.62; N 3.09 0.00 -1.91; N -3.13 0.00 -1.92; Ta -0.17 0.00 -4.12"}, "other site 2": {"energy_over_the_lowest_site_eV": 0.29, "nearest_neighbours_A": "1 N at 1.99, 4 Ta at 2.98", "height_over_the_clean_slab's_outermost_atom_A": 1.53, "most_displaced_atom_of_the_slab": "N, by 0.46 Å", "adatom's_Bader_charge_e": 0.42, "adatom's_Hirshfeld_moment_muB": 0.0, "change_in_the_work_function_eV": 0.23, "atoms_around_the_adatom_A": "Al 0.00 0.00 0.00; N -0.01 0.00 -1.99; Ta 1.57 1.59 -1.97; Ta 1.57 -1.59 -1.97; Ta -1.50 1.67 -1.96; Ta -1.50 -1.67 -1.96; N 0.06 3.14 -1.64; N 0.06 -3.14 -1.64; N -3.09 0.00 -1.90; N 3.15 0.00 -1.90; Ta 0.18 0.00 -4.11"}}, "clean_surface": {"work_function_eV": {"rev-vdW-DF2": 3.69, "r²SCAN+rVV10": 3.33, "RPBE": 3.24}, "top_layer's_d_band_centre_from_the_Fermi_level_eV": {"rev-vdW-DF2": {"Ta": 0.46}}, "largest_Hirshfeld_moment_of_an_atom_muB": {"rev-vdW-DF2": 0.0, "r²SCAN+rVV10": 0.34, "RPBE": 0.0}}, "free_atom": {"moment_muB": {"rev-vdW-DF2": 1.0, "r²SCAN+rVV10": 1.0, "RPBE": 1.0}}, "notes_on_the_results": {"doubts": ["The clean slab is magnetic in r²SCAN+rVV10 (up to 0.34 μB on an atom), but not in rev-vdW-DF2 and RPBE. That magnetism may be an error of the functional, which its values then carry."]}, "run_times": ["r²SCAN+rVV10 relaxation of a clean slab (96 atoms): 7,028 s on 16 vCPUs (AMD EPYC).", "rev-vdW-DF2 relaxation of a clean slab, 2 runs (96 atoms): 578 to 790 s each on 16 vCPUs (AMD EPYC).", "search for sites and paths on the learned potential PET-MAD-S v1.6.0 (97 atoms): 649 s on 8 vCPUs (AMD EPYC).", "rev-vdW-DF2 single points that steer the search in the DFT code, 11 runs (97 atoms): 125 to 1,396 s each on 16 vCPUs (AMD EPYC, AMD EPYC 9755, Intel Xeon, Intel Xeon 6975P-C).", "search for sites and paths on the learned potential PET-OMAD-S v1.0.0, corrected to the DFT points so far, 3 runs (97 atoms): 329 to 1,297 s each on 8 vCPUs (AMD EPYC, Intel Xeon).", "search for sites and paths on the learned potential PET-OMAD-S v1.0.0, corrected to the DFT points so far (97 atoms): 366 s on 16 vCPUs (Intel Xeon).", "rev-vdW-DF2 points that settle a minimum, and its search for lower states, in the DFT code, 4 runs (97 atoms): 1,340 to 1,856 s each on 16 vCPUs (AMD EPYC, Intel Xeon 6975P-C).", "rev-vdW-DF2 points that settle a saddle, and its search for lower states, in the DFT code, 5 runs (97 atoms): 943 to 2,006 s each on 16 vCPUs (AMD EPYC, Intel Xeon, Intel Xeon 6975P-C).", "rev-vdW-DF2 single point of a clean slab, with the search for lower states, in the DFT code (96 atoms): 542 s on 16 vCPUs (AMD EPYC).", "rev-vdW-DF2 states of a free atom in the DFT code (1 atoms): 164 s on 8 vCPUs (AMD EPYC).", "rev-vdW-DF2 single points for the adatom's vibrations in the DFT code, 3 runs (97 atoms): 405 to 1,050 s each on 16 vCPUs (AMD EPYC, AMD EPYC 9755, Intel Xeon).", "r²SCAN+rVV10 single point of a clean slab, with the search for lower states, in the DFT code (96 atoms): 1,114 s on 32 vCPUs (AMD EPYC).", "r²SCAN+rVV10 states of a free atom in the DFT code (1 atoms): 249 s on 8 vCPUs (AMD EPYC).", "r²SCAN+rVV10 points that settle a saddle, and its search for lower states, in the DFT code, 4 runs (97 atoms): 2,846 to 5,811 s each on 32 vCPUs (AMD EPYC, Intel Xeon).", "r²SCAN+rVV10 points that settle a minimum, and its search for lower states, in the DFT code, 3 runs (97 atoms): 2,130 to 2,992 s each on 32 vCPUs (AMD EPYC, Intel Xeon).", "RPBE relaxation of a clean slab, 2 runs (96 atoms): 728 to 980 s each on 16 vCPUs (AMD EPYC).", "RPBE single point of a clean slab, with the search for lower states, in the DFT code (96 atoms): 894 s on 16 vCPUs (AMD EPYC).", "RPBE states of a free atom in the DFT code (1 atoms): 42 s on 8 vCPUs (AMD EPYC).", "RPBE points that settle a saddle, and its search for lower states, in the DFT code, 4 runs (97 atoms): 2,591 to 6,684 s each on 16 vCPUs (AMD EPYC, Intel Xeon).", "RPBE points that settle a minimum, and its search for lower states, in the DFT code, 3 runs (97 atoms): 2,409 to 3,858 s each on 16 vCPUs (AMD EPYC, Intel Xeon)."]}